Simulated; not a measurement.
{"formula": "LaCu4In", "space_group": "F-43m", "property": "spin–orbit splittings at the band edges", "method": {"name": "r²SCAN with spin–orbit coupling", "program": "dft", "known_error": "In our tests on 11 semiconductors with no atom heavier than tellurium, r²SCAN's split-off energies were typically 5% under the measured ones (in Carrier and Wei, arXiv:cond-mat/0403409), while its gaps are usually too narrow, and its spin splittings have had only one test against measurement (Sakano et al., arXiv:1205.3005)."}, "notes": ["The bands, and so the gap, were made self-consistent with spin–orbit coupling, with no atom moved.", "The remaining notes are on the crystal's structure and ground state.", "In an intermetallic compound, boride, carbide or silicide of a transition metal, the gap in r²SCAN can be too wide as well as too narrow."], "caution": "The crystal's structure or ground state is in some doubt; see the notes after the results.", "values": {"r²SCAN_gap_without_the_coupling_eV": 0.13, "r²SCAN_gap_with_the_coupling_eV": 0.11, "valence_top_at": "W", "conduction_bottom_at": "Γ", "valence_spin_splitting_meV": 36, "conduction_spin_splitting_meV": 0}, "structure": {"cell": {"a": 7.363}, "sites": [["La", "4a", 0, 0, 0], ["Cu", "16e", 0.6234, 0.6234, 0.6234], ["In", "4c", 0.25, 0.25, 0.25]], "relaxed_in": "r²SCAN", "starting_structure": "a calculated one from the Open Quantum Materials Database"}, "ground_state": {"method": "r²SCAN", "program": "dft", "energy_above_hull_meV_per_atom": 38, "magnetic_order": "none"}, "notes_on_the_results": {"notes": ["Without the coupling, neither edge is a threefold level that lies clear of the other bands, so no split-off energy is given.", "Spins at the valence edge: the band's two branches lie 36 meV apart. The edge is a valley away from the k-points at which time reversal makes them meet, so it has no linear coefficient.", "Spins at the conduction edge: the band's two branches lie within 1 meV of each other. At Γ the level is fourfold, or nearly, so no one linear coefficient describes it.", "The remaining notes are on the crystal's structure and ground state.", "Learned potentials relaxed some other structures of this formula and put them higher, and DFT didn't calculate them, so one may still be lower."]}, "run_times": {"this_property": ["r²SCAN+SOC single point with band energies (6 atoms, 5×5×5 k-mesh, with a search for the band edges over many further k-points): 7 s on 16 vCPUs (AMD EPYC)."]}}